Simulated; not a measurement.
{"formula": "Na6Ge2S7", "space_group": "C2/c", "property": "Seebeck coefficient against doping and temperature", "of": {"carriers": "holes"}, "method": {"name": "Boltzmann equation at a constant relaxation time, on r²SCAN's bands with spin–orbit coupling", "program": "The DFT code and BoltzTraP2 26.3.1", "known_error": "In our only tests with gaps over 1 eV in r²SCAN, on three oxides and TiCoSb, whose gaps reach 2.2 eV, it fell short of all 14 measured coefficients, typically by a third. Our checks add no k-points between the lines that a note describes, so a value can occasionally be off by several times what they show, above all where many bands cross near an edge, as in a supercell."}, "notes": ["Each mass is that of one parabolic band with as many holes and the same conductivity or Seebeck coefficient.", "The values without an axis are for grains of all orientations side by side. In so low a symmetry the axes are the conductivity's principal ones, which are found anew at each doping and temperature.", "While one sign of carrier conducts, the coefficient depends on how the relaxation time changes with energy, and not on its length. The second set of values has scattering in proportion to the density of states, which in doped crystals missed measurements by more, nearly always falling short, and sometimes had the wrong sign.", "Doping only moves the Fermi level in the static crystal's bands, which is crude at 10²¹ per cm³. Phonon drag and polarons are left out, and whether the crystal can be so doped or so heated isn't calculated.", "The remaining notes are on the crystal's structure and ground state.", "The gap in r²SCAN is typically 20 to 30% too narrow, by our tests."], "caution": "Some of these results are doubtful; see the notes after them.", "values": {"net_doping_per_cm3": [1e+18, 1e+19, 1e+20, 1e+21], "seebeck_coefficient_microvolt_per_K": {"300 K": [715, 517, 319, 132], "600 K": [793, 594, 396, 202], "900 K": [832, 633, 435, 238]}, "seebeck_coefficient_with_scattering_by_density_of_states_microvolt_per_K": {"300 K": [672, 474, 277, 96], "600 K": [766, 567, 370, 180], "900 K": [814, 616, 418, 223]}, "seebeck_coefficient_by_axis_microvolt_per_K": {"best conducting": {"300 K": [698, 499, 301, 108], "600 K": [772, 574, 376, 181], "900 K": [null, null, null, null]}, "second": {"300 K": [725, 527, 329, null], "600 K": [null, null, null, null], "900 K": [null, null, null, null]}, "third": {"300 K": [781, 583, 386, 194], "600 K": [829, 630, 432, 232], "900 K": [855, 656, 458, 258]}}, "conductivity_over_relaxation_time_1e18_per_ohm_m_s": {"300 K": [0.0045, 0.045, 0.44, 3.4], "600 K": [0.0027, 0.027, 0.26, 2.4], "900 K": [null, null, null, null]}, "conductivity_over_relaxation_time_by_axis_1e18_per_ohm_m_s": {"best conducting": {"300 K": [0.0086, 0.086, 0.83, 5.9], "600 K": [0.0043, 0.043, 0.42, 3.6], "900 K": [null, null, null, null]}, "second": {"300 K": [0.0032, 0.032, 0.32, null], "600 K": [null, null, null, null], "900 K": [null, null, null, null]}, "third": {"300 K": [0.0018, 0.018, 0.18, 1.8], "600 K": [0.0016, 0.016, 0.16, 1.6], "900 K": [0.0014, 0.014, 0.14, 1.3]}}, "fermi_level_below_the_valence_band_top_eV": {"300 K": [-0.17, -0.11, -0.05, 0.02], "600 K": [-0.39, -0.27, -0.15, -0.02], "900 K": [-0.62, -0.44, -0.27, -0.08]}, "conductivity_mass_in_electron_masses": {"300 K": [6.2, 6.2, 6.4, 8.3], "600 K": [11, 11, 11, 12], "900 K": [null, null, null, null]}, "seebeck_mass_in_electron_masses": {"300 K": [5.6, 5.6, 5.5, 5.1], "600 K": [5.1, 5.1, 5.1, 4.9], "900 K": [4.6, 4.6, 4.6, 4.4]}, "highest_power_factor_over_relaxation_time_1e10_W_per_m_K2_s": {"300 K": 6.7, "600 K": 9.6, "900 K": null}, "doping_at_that_power_factor_per_cm3": {"300 K": 5e+20, "600 K": 1e+21, "900 K": null}, "seebeck_coefficient_at_that_power_factor_microvolt_per_K": {"300 K": 188, "600 K": 202, "900 K": null}, "gap_of_these_bands_eV": 3.06}, "structure": {"cell": {"a": 9.084, "b": 10.458, "c": 15.064, "beta": 105}, "sites": [["Na", "4a", 0, 0, 0], ["Na", "4e", 0, 0.078, 0.25], ["Na", "8f", 0.1156, 0.3541, 0.5743], ["Na", "8f", 0.2287, 0.222, 0.8616], ["Ge", "8f", 0.1569, 0.4183, 0.3612], ["S", "4e", 0, 0.5379, 0.25], ["S", "8f", 0.0519, 0.2423, 0.3947], ["S", "8f", 0.1318, 0.1248, 0.679], ["S", "8f", 0.1969, 0.4372, 0.9727]], "relaxed_in": "r²SCAN", "starting_structure": "a measured one from the Crystallography Open Database"}, "ground_state": {"method": "r²SCAN", "program": "dft", "energy_above_hull_meV_per_atom": 0, "magnetic_order": "none"}, "notes_on_the_results": {"notes": ["The holes are so heavy that they may hop rather than move in bands, which the calculation assumes.", "The bands have a gap of 3.06 eV, against a gap of 3.06 eV without spin–orbit coupling.", "The sums count the calculated bands' states within 1.2 eV of the band edges, with BoltzTraP2's limit on the Fermi function's argument (fd._FD_XMAX) set to 60. For the second set, our script finds the mean squared velocity at each energy in bins of 0.005 meV, on up to eight randomly shifted k-meshes.", "BoltzTraP2 interpolated the bands from 454 k-points that symmetry leaves distinct, and misses further points near the edges by about 2 meV. The crystal's lattice planes lie up to 14.6 Å apart, so each k-point near a band edge was put on a line of 16 across the zone, at right angles to those planes. As a check, the sums were repeated with lines of half as many, and with a Fourier series that is smoother from one line to the next, each time with other random shifts. That changes the given tables of Seebeck coefficients and conductivities by 5% or less, with a coefficient's size taken as at least 86 μV/K and at most 500. Any that it changes by over 5%, or doesn't give, is null, as is an axis's coefficient wherever its conductivity is. So is any mass or power factor that rests on one, or itself changes by over 10%, or whose best doping isn't settled.", "The highest power factor is sought among the dopings of 10¹⁷ to 10²¹ per cm³ that give the coefficient the carriers' own sign, and leave the Fermi level within 0.5 eV of the gap. At 600 K it is still rising at one of those limits."]}, "run_times": {"this_property": ["r²SCAN+SOC single point with band energies, 3 runs (30 atoms, 18 k-points): from 22 s (bands at 23 k-points) to 68 s (bands at 37 k-points) on 16 vCPUs, summing to 2.0 min.", "r²SCAN+SOC single point with band energies, 3 runs (30 atoms, 18 k-points): from 3.3 min to 14 min (both of those: bands at 142 k-points) on 16 vCPUs (Intel Xeon), summing to 21 min.", "BoltzTraP2, band interpolation and Boltzmann transport, 3 runs (30 atoms, 25 bands): from 19 s (230 irreducible k-points) to 35 s (454 irreducible k-points) on 4 vCPUs (Intel Xeon), summing to 85 s.", "Together these used 6.3 vCPU-hours."]}}